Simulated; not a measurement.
{"step": "(EtCp)* → cyclo[C(CHCH3)CHCHCHCH]* + H*", "abbreviations": {"EtCp": "ethylcyclopentadienyl, C7H9"}, "face": "NiSi(111)", "about": "Part of a network of reactions for the thermal atomic layer deposition of NiSi on itself. The slab was cut from the crystal at rev-vdW-DF2's lattice (a = 5.156, b = 3.364, c = 5.600 Å), and is 8.2 Å thick, with its lowest 57% of atoms held and Ni and Si outermost. In rev-vdW-DF2 it had the lowest surface energy, by only 1 to 3%, of 39 endings of 9 low-index faces that aren't polar, each in its smallest cell, at chemical potentials midway between those of the film's equilibria with its two neighbouring solids. In rev-vdW-DF2's tests of this slab with Cl, CO and an adatom, a finer k-mesh than the energies' moved an energy of adsorption by up to 0.01 eV (0.8%), a wider cell (where the site was the same) by 0.009 eV (0.7%), and more held layers by 0.03 eV (2.3%), where the percentages are of those energies' mean size.", "method": "Plane-wave PAW DFT in our DFT code. rev-vdW-DF2 made the structures and vibrations, from starts that learned potentials proposed, and r²SCAN+rVV10, optB88-vdW and RPBE are single points on those structures. optB88-vdW is close kin to rev-vdW-DF2, so their agreement shows little, and RPBE has no dispersion, so it binds large fragments too weakly. A star marks what is adsorbed. Each fragment is alone in its cell on a clean face, where a film that grows is crowded and rough. Energies are electronic, with no zero-point energy unless they say so. The slab is Ni42Si48, with its lowest 51 atoms held, in a cell of 1.16 nm² by 27.5 Å, with a dipole correction. Its k-mesh is 2×2 shifted for structures and 3×3 shifted for energies, which are extrapolated from a Gaussian smearing of 0.2 eV. Each energy had a search for lower electronic states. rev-vdW-DF2's also tested for a magnet, and the other methods have spin only where it found one. Wavenumbers are with the slab held still, so by the reduced mass the stretch of a bond to one of its atoms is too low, by up to about half where that atom is much the lighter. Reactants and products are each at their lowest found, and apart, from runs that aren't among those timed here. Atoms count as bonded within 1.22 times the sum of their covalent radii plus 0.1 Å, and hollows of different stacking aren't told apart.", "search": "The learned potential PET-MAD began 18 scans and 40 guesses with the bonds half made, and refined the lowest, which it also tried at 24 other places. Another learned potential climbed from 32 copies of the lowest tops. DFT tried 3 of the lowest paths, and a lower one may exist. Moves between sites and conformers are taken to be faster than the step. One calculator jumped between all these structures, which is the likely cause of any warning on its trajectory's energy.", "known_errors": ["Against 15 barriers of small molecules on Ru, Rh, Ir and NiAl, derived from measurements (three are those of functionals that match molecular beams, one of them RPBE), the mean absolute error was 0.41 eV (46% of the mean size) in rev-vdW-DF2, 0.50 (55%) in r²SCAN+rVV10, 0.35 (39%) in optB88-vdW and 0.16 (18%) in RPBE. On average rev-vdW-DF2 put the 7 from the gas 0.56 eV (77%) too low, the 5 splittings on the surface 0.29 eV (31%) too low and the 3 recombinations 0.28 eV (22%) too high. In rev-vdW-DF2, 29 differences between them of over 0.2 eV (0.87 on average) were 58% off, and 86% had the right sign. So rev-vdW-DF2 missed our pass mark (0.2 eV and 25%, with differences under 50% off and 85% right in sign). RPBE met it. Trends between faces are barely tested. No measured case had a halogen, a precursor or a large ligand, or was on Mo or a silicide.", "A random 162 steps were searched again on PET-MAD alone, about three times as hard and from another seed. In rev-vdW-DF2 its top was over 0.1 eV lower (about 14% of a typical barrier) in 24, and that much higher in 11. Only 10 of the lower ones were converged saddles that lead to the products, and those were at most 0.5 eV lower.", "As a test of the program alone, VASP made r²SCAN+rVV10 single points on the same structures for 1099 steps of smaller fragments without spin. Its barriers differed from our DFT code's by a mean 0.004 eV (0.6% of their mean size), and by at most 0.03."], "outcome": "The top is a saddle that was converged on DFT's forces, with a negative curvature along its mode. DFT relaxations from its two sides gave the structures before and after it. Those could stop at 0.05 eV/Å, so either may be a shelf and no true minimum.", "top_above_the_reactants_eV": {"rev-vdW-DF2": 1.3, "r²SCAN+rVV10": 1.44, "optB88-vdW": 1.36, "RPBE": 1.44, "range": "0.14 eV, 10% of their mean size (0.14 eV without RPBE)"}, "reaction_energy_eV": {"rev-vdW-DF2": 0.12, "r²SCAN+rVV10": 0.09, "optB88-vdW": 0.08, "RPBE": 0.12, "range": "0.04 eV, 39% of their mean size (0.04 eV without RPBE)", "signs": "agree"}, "rates": {"about": "By transition-state theory, at kT/h over the highest in free energy of the top and the two sides, with no tunnelling, diffusion or count of equivalent paths. Where two fragments meet, a constant is per site, and is to be multiplied by both coverages. The adsorbate's atoms vibrate harmonically on a rigid slab, with imaginary modes and those under 50 cm⁻¹ raised to that, which understates the entropy of what is loosely bound.", "°C": [200, 300, 400], "forward": {"rev-vdW-DF2_zero_point_change_to_the_top_eV": -0.21, "rev-vdW-DF2_prefactor_over_the_top_at_300_°C_per_s": "6.0e+12", "log10_rate_constant_per_s": {"rev-vdW-DF2": [1.0, 3.1, 4.7], "r²SCAN+rVV10": [-0.4, 1.9, 3.6], "optB88-vdW": [0.4, 2.7, 4.2], "RPBE": [-0.4, 2.0, 3.7], "range": [1.4, 1.2, 1.1], "range_without_RPBE": [1.4, 1.2, 1.1]}}, "backward": {"rev-vdW-DF2_zero_point_change_to_the_top_eV": -0.11, "rev-vdW-DF2_prefactor_over_the_top_at_300_°C_per_s": "2.8e+12", "log10_rate_constant_per_s": {"rev-vdW-DF2": [0.9, 2.9, 4.4], "r²SCAN+rVV10": [-0.9, 1.5, 3.1], "optB88-vdW": [-0.1, 2.1, 3.7], "RPBE": [-0.4, 1.8, 3.4], "range": [1.8, 1.4, 1.3], "range_without_RPBE": [1.8, 1.4, 1.3]}}}, "in_rev-vdW-DF2": {"apart": {"(EtCp)*": "C to 1 Si (×3)", "cyclo[C(CHCH3)CHCHCHCH]*": "C to 1 Si (×2)", "H*": "H to 1 Si"}, "along_the_path": {"before": {"eV_against_the_top_on_the_structures_mesh": -1.26, "parting_C5–H7_Å": 1.11, "bonded": "C to 1 Si (×3)"}, "top": {"eV_against_the_top_on_the_structures_mesh": 0.0, "parting_C5–H7_Å": 2.04, "bonded": "H to 1 Ni; C to 1 Ni; C to 1 Si (×3)"}, "after": {"eV_against_the_top_on_the_structures_mesh": -0.04, "parting_C5–H7_Å": 2.51, "bonded": "H to 1 Ni and 1 Si; C to 1 Ni; C to 1 Si (×3)"}}, "at_the_top": {"bonds_to_the_slab_Å": {"H7–Ni(s)": [1.54], "C9–Ni(s)": [2.22], "C11–Si(s)": [1.9], "C13–Si(s)": [1.97], "C15–Si(s)": [1.96]}, "own_bonds_Å": {"C1–C5": 1.49, "C5–C8": 1.37, "C8–C9": 1.44, "C9–C11": 1.53, "C11–C13": 1.56, "C8–C15": 1.5, "C13–C15": 1.55}, "bader_charge_e": -1.91, "bader_charges_e": {"C1": 0.03, "C5": -0.04, "C8": -0.03, "C9": -0.16, "C11": -0.61, "C13": -0.56, "C15": -0.57}, "work_function_eV": {"clean": 4.92, "with_it": 4.4}, "d_band_centre_of_the_bonded_atoms_when_clean_eV": -1.96, "largest_move_of_a_slab_atom_Å": 0.44, "wavenumbers_cm-1": "146i 75 119 137 169 194 250 292 353 422 465 486 544 623 643 659 708 742 810 837 883 901 952 962 979 997 1011 1050 1056 1127 1163 1195 1213 1225 1332 1355 1413 1427 1436 1562 2860 2935 2936 2955 3012 3013 3056 3059", "structure_Å": "C1 0.00 0.00 3.27; H2 0.12 -1.06 3.53; H3 0.74 0.25 2.49; H4 0.27 0.60 4.16; C5 -1.39 0.29 2.80; H6 -2.18 -0.43 3.02; H7 -1.25 -0.61 0.98; C8 -1.74 1.49 2.23; C9 -0.88 2.60 1.90; H10 0.08 2.73 2.41; C11 -1.75 3.85 1.70; H12 -1.66 4.61 2.49; C13 -3.21 3.31 1.55; H14 -3.84 3.67 2.38; C15 -3.05 1.77 1.57; H16 -3.92 1.21 1.94; Ni(s) -1.03 -0.52 -0.54; Ni(s) -0.34 2.08 -0.18; Si(s) -1.07 4.34 0.00; Si(s) -4.14 3.74 -0.13; Si(s) -2.53 1.29 -0.25"}}, "run_times": ["a search for a fragment's poses with the learned potential PET-MAD (106 atoms): 1,020 s on 16 vCPUs (AMD EPYC).", "a search for a step's saddles with the learned potential PET-MAD (106 atoms): 1,791 s on 16 vCPUs (AMD EPYC).", "rev-vdW-DF2 search for a saddle and its ends in our DFT code, with the learned potential PET-MAD choosing the steps (106 atoms): 1,133 s on 16 vCPUs (AMD EPYC).", "rev-vdW-DF2 relaxation of a slab in our DFT code (90 atoms): 40 s on 16 vCPUs (AMD EPYC).", "rev-vdW-DF2 single point on a slab in our DFT code, with a search for lower electronic states, 3 runs (90 to 106 atoms): 25 to 449 s each on 16 vCPUs (AMD EPYC).", "r²SCAN+rVV10 single point on a slab in our DFT code, with a search for lower electronic states, 2 runs (90 to 106 atoms): 171 to 273 s each on 16 vCPUs (AMD EPYC).", "optB88-vdW single point on a slab in our DFT code, with a search for lower electronic states, 2 runs (90 to 106 atoms): 38 to 118 s each on 16 vCPUs (AMD EPYC).", "RPBE single point on a slab in our DFT code, with a search for lower electronic states, 2 runs (90 to 106 atoms): 40 to 62 s each on 16 vCPUs (AMD EPYC).", "searches for saddles and their ends with a learned potential, and not DFT (106 atoms): 35 s on one shared H100.", "rev-vdW-DF2 force constants of an adsorbate by finite differences in our DFT code, 3 runs (106 atoms): 598 to 841 s each on 16 vCPUs (AMD EPYC)."]}